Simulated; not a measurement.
{"formula": "Li2Ti6O13", "space_group": "C2/m", "property": "large polarons", "method": {"name": "r²SCAN, by Fröhlich's model and Feynman's solution of it, from the band masses, the Born charges and the vibrations at Γ", "program": "dft", "known_error": "In our tests on six simple semiconductors and halides, the electrons' coupling lay within 20% of the value that follows from measurements in five (listed by Devreese, arXiv:cond-mat/0004497) and was half of it in CuCl (whose measured phonon we took from memory), and holes, edges of d or f bands and compounds of Pb, Bi or Po weren't tested."}, "notes": ["Masses are in electron masses, at the polar phonons' energy from each band edge, and α is the Fröhlich coupling. The model leaves out short-range forces, which can trap a carrier whatever its α.", "Here k is in the reciprocal vectors of the cell that is given.", "The remaining notes are on the crystal's structure and ground state.", "In a wide-gap oxide of Ti, V, Nb, Ta, Mo or W, the gap in r²SCAN is typically 0 to 15% below the measured edge of absorption, by our tests."], "values": {"electron_frohlich_coupling": null, "electron_polaron_binding_meV": null, "electron_polaron_mass_m_e": null, "hole_frohlich_coupling": 7.96, "hole_polaron_binding_meV": null, "hole_polaron_mass_m_e": null, "mean_longitudinal_polar_phonon_meV": 88}, "structure": {"cell": {"a": 15.377, "b": 3.743, "c": 9.163, "beta": 99.5}, "sites": [["Li", "4i", 0.049, 0, 0.7527], ["Ti", "4i", 0.115, 0, 0.0939], ["Ti", "4i", 0.167, 0, 0.4354], ["Ti", "4i", 0.2295, 0, 0.7711], ["O", "2a", 0, 0, 0], ["O", "4i", 0.0736, 0, 0.2879], ["O", "4i", 0.1292, 0, 0.6129], ["O", "4i", 0.1584, 0, 0.9049], ["O", "4i", 0.2389, 0, 0.2432], ["O", "4i", 0.2958, 0, 0.5725], ["O", "4i", 0.3531, 0, 0.8878]], "relaxed_in": "r²SCAN", "starting_structure": "a measured one from the Crystallography Open Database"}, "ground_state": {"method": "r²SCAN", "program": "dft", "energy_above_hull_meV_per_atom": 27, "magnetic_order": "none"}, "notes_on_the_results": {"notes": ["ε∞ is 4.65 and ε₀ is 29.3, and 1/ε∞ − 1/ε₀, as a mean over directions, is 0.179. The longitudinal polar modes that screen most lie between 44 and 117 meV.", "Electrons, at the zone-boundary point k = (0.5, 0.5, −0.5): by our interpolation, one of their bands is flat, or curves the other way, in some direction, so no mass is given, and the model isn't applied.", "Holes, at a point near k = (1, 0.38, 0): the conductivity mass is 13, and α uses ⟨√m⟩² = 12. Summed over the polar modes, α is 7.96, and with a mean phonon of 87 meV the length √(ħ/2mω) is 1.9 Å. The polaron is bound by 843 meV, and its mass is 550. With the band's anisotropy, the coupling adds to the polaron's mass, to first order, as α = 9.30 would in a round band. By direction and band, the masses run from about 7.0 to 77 or more, so one mass stands for them only roughly. The polaron's binding and mass count as no value, since so strongly coupled a carrier may well trap itself and hop, which a large polaron's model doesn't describe. Many carriers would lie further from the edge than the band was followed, so the conductivity mass and the polaron's mass are rough. Another valley at a point near k = (0, 0.04, 0), 0.06 eV further from the gap, is left out.", "Each band within 0.12 eV of an edge is calculated out to 0.4 Å⁻¹ from it, and interpolated smoothly between the calculated directions. The conductivity mass is from the carriers' mean squared speed in those bands, by Boltzmann's weights. Their kT is set to two fifths of the phonons' energy, so that a parabolic band's current would be carried at that energy.", "For the coupling and the range of masses, a band is taken as a parabola in each direction, which understates α and the polaron's mass where it flattens further out. Where it doesn't reach the phonons' energy, the parabola is fitted where it comes nearest to that, and is rough. In the coupling, a split-off band counts by its Boltzmann factor at 300 K, or is left out if it's over 0.04 eV away and flat in some direction. A polaron's mass is the conductivity mass times the factor that Feynman's whole solution gives for the ellipsoid that best fits its band."]}, "run_times": {"this_property": ["r²SCAN DFPT Γ-point phonons, permittivity and Born charges with their ground state (21 atoms, 36 k-points, further k-points of its own for the field's response): 48 s on 16 vCPUs (AMD EPYC).", "r²SCAN single point with band energies, 4 runs (21 atoms, 36 k-points): from 4 s (bands at 30 k-points) to 14 s (bands at 189 k-points) on 16 vCPUs, summing to 38 s.", "r²SCAN single point with band energies, 4 runs (21 atoms, 36 k-points): from 7 s (bands at 1 k-point) to 12 s (bands at 20 k-points) on 4 vCPUs (AMD EPYC), summing to 38 s.", "Together these used 25 vCPU-minutes."]}}